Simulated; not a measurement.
{"formula": "ZrS2", "space_group": "P-3m1", "property": "the electronic and static permittivities, Born charges and optical vibrations at Γ", "method": {"name": "the dielectric response, starting from the crystal as relaxed in RPBE", "program": "our DFT code", "run_in": "RPBE", "as_run": ["Our DFT code calculated the response to a field and the vibrations at Γ by perturbation theory in RPBE, for the relaxed crystal. The k-mesh may be coarse for the vibrations. It wasn't refined further, since a small error in their forces would change the static permittivity by under 4%."], "by_quantity": ["birefringence: RPBE, of the electrons alone, at long wavelengths; in size", "refractive index: RPBE, of the electrons alone, at long wavelengths"], "in_general": "Perturbation theory gives the electronic permittivity and, except in most magnets, the Born charges. Where it can't take the ground state's functional, another stands in. Harmonic vibrations give the ions' part. Against measurements, r²SCAN's electronic permittivity was typically 5% off (HSE06's 2%), at worst 31% high or 66% low, and the top frequency 3%. Across 120 crystals, r²SCAN's static permittivity was typically 4% off below 20, and 21% above. Our DFT code gives the electrons' response and force constants. A repeat uses VASP. Our own scripts take slopes where runs give only forces or Berry phases, impose symmetry and sum rules, find the modes, and apply Gonze and Lee's formulas."}, "notes": ["Our DFT code calculated the response to a field and the vibrations at Γ by perturbation theory in RPBE, for the relaxed crystal. The k-mesh may be coarse for the vibrations. It wasn't refined further, since a small error in their forces would change the static permittivity by under 4%."], "caution": "Some of these results are doubtful; see the notes after them.", "values": {"electronic_permittivity": 6.35, "static_permittivity": 32.8, "refractive_index": 2.52, "birefringence": 1.261, "lowest_optical_vibration_at_Γ_in_cm⁻¹": 131, "highest_vibration_at_Γ_without_the_longitudinal_shift_in_cm⁻¹": 317, "highest_vibration_at_Γ_with_the_longitudinal_shift_in_cm⁻¹": 327}, "structure": {"cell": {"a": 3.72, "c": 7.674}, "sites": [["Zr", "1a", 0, 0, 0], ["S", "2d", "1/3", "2/3", 0.1888]], "relaxed_in": "RPBE", "starting_structure": "a calculated one from the Materials Project"}, "notes_on_the_results": {"notes": ["Electronic permittivity ε∞, with the ions held: 8.23 in the plane of a and b and 2.58 along c, with a mean of 6.35. Well below the gap and above the vibrations, the mean gives a refractive index of 2.520, and the birefringence is 1.261, with the lower index for a field along c.", "Born charges in e, as means over directions: Zr +4.98 (principal values +1.08, +6.94 and +6.94), S −2.49 (principal values −3.47, −3.47 and −0.54).", "Static permittivity, with the ions free and the cell held: 47.8 in the plane of a and b and 2.75 along c, with a mean of 32.8. Of the 26.4 that the ions add to the mean, 26.4 comes from the vibration at 131 cm⁻¹ (kinetic energy 59% S and 41% Zr). The polar vibrations' mean frequency, weighted by what each adds and taken over inverse squares, is 132 cm⁻¹.", "Optical vibrations at Γ, without the longitudinal shift, in cm⁻¹: 131* (×2), 237 (×2), 299, 317*. Those marked * are infrared-active. The lowest one's kinetic energy is 59% S and 41% Zr, and the highest one's 59% S and 41% Zr. With the field that a long polar wave brings, the highest frequency in any direction is 327 cm⁻¹."], "on_the_method": {"caveats": ["Its layers, chains or molecules are all but unbound in this functional, so its volume probably depends on where the relaxation stopped."]}}, "run_times": {"this_calculation": ["Our DFT code, RPBE DFPT Γ-point phonons, permittivity and Born charges with their ground state (3 atoms, 196 k-points, 864-point k-mesh for the field's response in a reduced basis, 1,176-point k-mesh for the sum of the electric susceptibility): 40 s on 4 vCPUs (AMD EPYC)."]}}